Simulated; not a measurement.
{"formula": "Y2ScZrN4", "space_group": "P2/m", "property": "orbital make-up of the electronic states", "method": {"name": "r²SCAN, with Löwdin's projections of the states", "program": "our DFT code", "known_error": "In our tests on 61 crystals, our DFT code and VASP agreed within 0.05 eV on a centre and 1 point on a share nine times in ten, but another choice of orbitals often changes a share by 10 to 60% of itself, and typically moves a centre by 0.1 eV, or by 0.3 for an early metal's d and 0.7 for a metal's p."}, "notes": ["Our DFT code projects the states on free atoms' orbitals, made orthogonal by Löwdin's method, and our own script averages over energy, so counts and shares are approximate.", "A shell's centre is the mean energy of the middle 80% of its filled states, over all its element's atoms, and its marks are the means around their 10% and 90% points. Its count includes its share of the bonds, so a formally empty shell has one too.", "What a shell has below the lowest energy that is counted, as in the 2s bands of N, O and F, is left out, so its count can be short.", "Energies are from the Fermi level, and states are counted down to −12 eV. A shell may have gaps between its marks, so its centre is a mean and needn't be a level. Weight in a distant band can pull a mark far out, and the centre too.", "Densities of states are of both spins, and are converged to about 5%, except beside narrow peaks and in dips. Those at the Fermi level are averaged over about 0.1 eV, so beside a steep edge they take in its tail.", "The rest of the states lies in shells that aren't named, such as most elements' outer s, or in no orbital, as between the atoms. Most metals' empty p shells aren't projected on, so their neighbours' counts and shares take in part of that weight.", "The d shells of Y and Sc are wide enough to take in part of the neighbours' states, so their weight in the filled states and at the Fermi level can be too high."], "values": {"filled_shells": {"Y 4d": {"electrons_per_atom": 1.6, "centre_eV": -3.82, "lower_mark_eV": -5.4, "upper_mark_eV": -1.3}, "Sc 3d": {"electrons_per_atom": 1.4, "centre_eV": -3.69, "lower_mark_eV": -5.2, "upper_mark_eV": -1.6}, "Zr 4d": {"electrons_per_atom": 2.2, "centre_eV": -4.16, "lower_mark_eV": -5.5, "upper_mark_eV": -1.4}, "N 2p": {"electrons_per_atom": 4.2, "centre_eV": -3.93, "lower_mark_eV": -5.3, "upper_mark_eV": -2.8}}, "states_at_the_fermi_level_per_eV_per_atom": 0.15, "mean_states_per_eV_per_atom_in_ranges_from_the_fermi_level": {"−1.5 to 0 eV": 0.083, "−0.3 to 0 eV": 0.14, "0 to 0.3 eV": 0.18, "0 to 1.5 eV": 0.25}, "shares_at_the_fermi_level_percent": {"Y 4d": 36, "Zr 4d": 28, "N 2p": 18, "Sc 3d": 16, "the rest": 2}, "states_at_the_fermi_level_per_eV_per_atom_of_its_element": {"Y 4d": 0.21, "Sc 3d": 0.19, "Zr 4d": 0.32, "N 2p": 0.053}}, "structure": {"cell": {"a": 5.748, "b": 3.323, "c": 5.788, "beta": 109.29}, "sites": [["Y", "1a", 0, 0, 0], ["Y", "1e", 0.5, 0.5, 0], ["Sc", "1f", 0, 0.5, 0.5], ["Zr", "1g", 0.5, 0, 0.5], ["N", "2m", 0.2472, 0, 0.7325], ["N", "2n", 0.2579, 0.5, 0.2682]], "relaxed_in": "r²SCAN", "starting_structure": "a calculated one from the Alexandria database"}, "ground_state": {"method": "r²SCAN", "program": "our DFT code", "energy_above_hull_meV_per_atom": 22, "magnetic_order": "none"}, "notes_on_the_results": {"notes": ["Within 1.5 eV of the Fermi level the density of states, per eV and atom and averaged over about 0.1 eV, is highest (0.36) at the upper end of that range. Within 1.5 eV of the Fermi level it is lowest (0.010) at the lower end of that range."]}, "run_times": {"this_property": ["Our DFT code, r²SCAN single point with density of states (8 atoms, 539 k-points, 2,880-point k-mesh for the density of states): 23 s on 16 vCPUs (AMD EPYC)."]}}